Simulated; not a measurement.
{"film": "amorphous Ga–Zn oxide (Ga:Zn = 1:5)", "atoms_in_a_cell": {"Ga": 12, "Zn": 60, "O": 78}, "method": "Plane-wave PAW calculations in our DFT code, on periodic amorphous cells of about 72 metal atoms, which a learned potential quenched and r²SCAN relaxed. The other methods are single points there, and the nuclei are at rest. DD-PBE0 has 1/ε∞ of exact exchange, and HISS is a double range-separated hybrid. DD-RSH-CAM has Thomas and Fermi's range here, counting the d shells, which isn't fitted to ε(q) as the published method's is. In the gaps that share is 0.288 and that range 1.29 Å⁻¹, while for ε∞ DD-PBE0's share is 1.11 over r²SCAN's ε∞ of the cell. The structures are from the one k-point (¼, ¼, ¼), and the levels and masses from a 2×2×2 mesh that includes Γ. Permittivities are by perturbation theory, with the field on a shifted 2×2×2 mesh. The middle of the smooth cutoff is at 540 eV, or 510 in the hybrids and 570 in TASK, and the ageing's trials were at 330.", "film's_making": "The film is modelled by 7 cubic, periodic and stoichiometric cells of 150 atoms, with no surface and no hydrogen of their own. A learned potential cooled each from a melt, at 30 K/ps from 1,900 to 700 K, at no pressure. Most compositions were cooled more slowly, but those like this one then tend to crystallise. 1 more of this film's cells was dropped for beginning to crystallise. r²SCAN relaxed the cells to zero pressure, though a cube keeps a shear stress of about 1 GPa, and aged them: it put a vacancy (neutral, and +2) or a proton at each O, or a hydride beside each metal atom, relaxed, undid that and relaxed again, and kept any form that was over 0.04 eV lower with no O–O or metal–metal bond. A wider search can still find lower ones. A sputtered or ALD film isn't made so, and its structure may differ.", "definitions": "The gap is from the highest filled level to the lowest empty one. The former is a localised tail state, so it isn't a Tauc gap. An edge's zero is the electrostatic potential within 0.5 Å of the O nuclei, less the free atom's, as a mean. It depends on the PAW datasets, so only changes between films in one method mean anything. Those aren't band offsets, since the zero moves with O's neighbours, as a core level does. The mass is the mean of three at the conduction band's minimum, with no carriers. The ions' part is harmonic and at fixed strain, and one soft mode can raise it greatly, so a film's is its cells' median. A metal atom is bonded to each O within 2.65 Å for In, 2.4 for Ga and 2.5 for Zn. The number of atoms that a state is spread over is the inverse of the sum of their shares' squares. Bragg strength is the mean of the three largest |⟨exp(ik·r)⟩|², and crystal-like atoms are counted by Steinhardt's q₆, each for the more ordered of the cations and the anions. A cell that passed 0.35 or 25% was dropped.", "known_errors": "In one cell of InGaZnO₄, Γ alone gave gaps within 0.05 eV (1.1%) of this mesh's in r²SCAN, TASK, HSE06, PBE0, DD-RSH-CAM and G₀W₀, and finer meshes raised r²SCAN's ε∞ by 0.4%. G₀W₀'s gap there, at Γ, was 21% wider from HSE06 than from r²SCAN. Before any ageing, eight cells of InGaZnO₄ that were three times as large had mean gaps at Γ 11 ± 4% narrower in r²SCAN and 7 ± 2% in HSE06 than eight of this size (with standard errors). So the gap isn't converged in size, probably since a larger cell holds a deeper tail state. In r²SCAN those cells were 1.3 ± 0.8% denser, and their mean bonds 0.1 to 0.2% longer. For ten cells drawn at random across the films, r²SCAN in VASP (at 600 eV, with its own PAW datasets) gave gaps at Γ 1.2 to 2.7% narrower than our DFT code's, and pressures of 0.8 to 1.1 GPa, which our DFT code's stiffnesses turn into 0.8 to 1.2% more volume. With harder datasets, at 750 eV and Γ alone, one of them had −0.6 GPa.", "lab_check": "Against measured films, r²SCAN's densities of InGaZnO₄, In₂O₃ and Ga₂O₃ were 2.3% off and the peaks of six bond lengths 0.9% (root mean squares), within our bars of 5 and 2%. Ten measured gaps, of eight compositions from In:Ga:Zn 1:0:1 to Ga₂O₃, were compared with the nearest of ours. On average HSE06's were 21% too narrow, which misses our bar of 15%, r²SCAN's 56%, TASK's 25% and those of G₀W₀ on r²SCAN 6%, while HISS's were 8% too wide, DD-PBE0's 9% and DD-RSH-CAM's 34%. A measured gap is an extrapolated onset, which leaves out the tail states that set these. HSE06's changes with composition were off by 18% of the measured changes (0.14 eV), within our bar of 50%. With no bar set, for InGaZnO₄ and Ga₂O₃ the root of DD-PBE0's ε∞ was 3 to 5% under the refractive index at 620 to 980 nm, and that ε∞ with the ions' part was 1 and 10% over the static permittivity. The masses and edges weren't checked.", "network_in_r²SCAN": {"percent_of_atoms_by_their_number_of_bonds": {"Ga": {"4": 92, "5": 8}, "Zn": {"3": 4, "4": 87, "5": 9}, "O": {"3": 27, "4": 71, "5": 2}}, "bonds'_quartiles_Å": {"Ga–O": [1.829, 1.854, 1.88], "Zn–O": [1.942, 1.979, 2.035]}, "percent_of_linked_polyhedra_that_share": {"a corner": 88, "an edge": 12, "a face": 0}, "radius_of_a_cell's_widest_void_to_the_nuclei_Å": 2.6, "Bragg_strength": 0.2, "percent_of_crystal-like_atoms": 1, "mean_Bader_charges_e": {"Ga": 1.92, "Zn": 1.29, "O": -1.29}}, "edge_states_in_HSE06": {"highest_filled": {"atoms_that_it_is_spread_over": 14, "percent_on": {"Ga": 0, "Zn": 19, "O": 80}}, "lowest_empty": {"atoms_that_it_is_spread_over": 138, "percent_on": {"Ga": 7, "Zn": 48, "O": 45}}}, "warnings_on_these_values": ["permittivities: soft_polar_mode (in 7 of 7 cells)"], "values": {"gap, in eV": {"mean": {"r²SCAN": 1.33, "TASK": 2.33, "HSE06": 2.52, "HISS": 3.41, "DD-PBE0": 3.59, "DD-RSH-CAM": 4.42, "G₀W₀ on r²SCAN": 3.0}, "standard_deviation_over_cells": {"r²SCAN": 0.04, "TASK": 0.06, "HSE06": 0.04, "HISS": 0.05, "DD-PBE0": 0.04, "DD-RSH-CAM": 0.04, "G₀W₀ on r²SCAN": 0.06}}, "valence edge against a reference at the O atoms, in eV": {"mean": {"r²SCAN": -9.98, "TASK": -10.47, "HSE06": -10.86, "HISS": -11.88, "DD-PBE0": -11.55, "DD-RSH-CAM": -12.43}, "standard_deviation_over_cells": {"r²SCAN": 0.05, "TASK": 0.07, "HSE06": 0.05, "HISS": 0.06, "DD-PBE0": 0.05, "DD-RSH-CAM": 0.06}}, "conduction edge against a reference at the O atoms, in eV": {"mean": {"r²SCAN": -8.66, "TASK": -8.14, "HSE06": -8.33, "HISS": -8.46, "DD-PBE0": -7.96, "DD-RSH-CAM": -8.0}, "standard_deviation_over_cells": {"r²SCAN": 0.03, "TASK": 0.06, "HSE06": 0.04, "HISS": 0.03, "DD-PBE0": 0.04, "DD-RSH-CAM": 0.04}}, "electron's effective mass, in m₀": {"mean": {"r²SCAN": 0.24, "TASK": 0.305, "HSE06": 0.279}, "standard_deviation_over_cells": {"r²SCAN": 0.007, "TASK": 0.008, "HSE06": 0.007}}, "optical permittivity ε∞": {"mean": {"r²SCAN": 3.99, "DD-PBE0": 3.47}, "standard_deviation_over_cells": {"r²SCAN": 0.08, "DD-PBE0": 0.08}}, "ions' part of the static permittivity": {"median": {"r²SCAN": 7.6}, "standard_deviation_over_cells": {"r²SCAN": 0.8}}, "density, in g/cm³": {"mean": {"r²SCAN": 5.27}, "standard_deviation_over_cells": {"r²SCAN": 0.11}}, "mean Ga–O bond, in Å": {"mean": {"r²SCAN": 1.863}, "standard_deviation_over_cells": {"r²SCAN": 0.013}}, "mean Zn–O bond, in Å": {"mean": {"r²SCAN": 1.998}, "standard_deviation_over_cells": {"r²SCAN": 0.006}}, "mean number of bonds of Ga": {"mean": {"r²SCAN": 4.08}, "standard_deviation_over_cells": {"r²SCAN": 0.12}}, "mean number of bonds of Zn": {"mean": {"r²SCAN": 4.05}, "standard_deviation_over_cells": {"r²SCAN": 0.06}}, "mean number of bonds of O": {"mean": {"r²SCAN": 3.75}, "standard_deviation_over_cells": {"r²SCAN": 0.05}}}, "ageing_in_r²SCAN": {"trials": 2506, "of_which_lowered_the_cell": 13, "lower_forms_taken": 9, "each_cell's_fall_in_energy_eV": [0.0, 0.0, 0.15, 0.0, 0.0, 0.1, 0.94], "like_trials_afterwards_at_random_sites": 168, "falls_of_over_0.04_eV_in_those": []}, "note_on_the_runs": "A run of the ageing, or of its test, holds dozens to hundreds of relaxations, of which only the longest gives the steps and atoms below. A figure in a warning there is one run's.", "run_times": ["anneals by molecular dynamics, and relaxations with a learned potential, and not DFT, 5 runs (150 atoms): 112 to 1,038 s each on one shared H100.", "r²SCAN relaxation of the atoms and the volume, in our DFT code, 7 runs (150 atoms): 24 to 55 s each on 16 vCPUs (AMD EPYC).", "r²SCAN relaxations that age the cell, in our DFT code, 8 runs (149 to 151 atoms): 540 to 1,212 s each on one H200.", "permittivities by perturbation theory, in r²SCAN and then DD-PBE0, in our DFT code, 7 runs (150 atoms): 119 to 137 s each on one H200.", "single points in r²SCAN, TASK, HSE06, HISS, DD-PBE0, DD-RSH-CAM, with the search for lower states, in our DFT code, 7 runs (150 atoms): 136 to 155 s each on one H200.", "G₀W₀ on r²SCAN, in our DFT code, 7 runs (150 atoms): 29 to 45 s each on one H200.", "effective masses by perturbation theory, in r²SCAN, TASK and HSE06, in our DFT code, 7 runs (150 atoms): 18 to 31 s each on one H200.", "r²SCAN relaxations that test the cell's ageing, in our DFT code, 7 runs (149 atoms): 65 to 91 s each on one H200.", "r²SCAN relaxation of the atoms and the volume, in our DFT code, 3 runs (150 atoms): 8 to 12 s each on one H200."]}